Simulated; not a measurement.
{"formula": "CoMnAlO4", "space_group": "P4_122", "property": "magnetic ground state among collinear orders", "method": {"name": "r²SCAN+U (U = 2.3 eV on Co and 1.7 eV on Mn)", "program": "dft", "known_error": "On oxides and halides with a U in our tests, it told rightly whether a magnet has a net moment or is an antiferromagnet in 158 of 184, missed measured ordered moments by 0.3 μB on average, and gave an order to 10 of 11 that really have none. Its competing phases and elements may have used any of our builds. Put on one zero, their energies agreed within 0.13 meV per atom in nine of ten, but about one magnetic run in fifty ended in another state."}, "notes": ["The moments are spins alone, and a site's is that within a sphere whose radius is about 0.4 of its atom's shortest bond.", "A label such as O1 counts that element's sites, in the structure's order.", "In our tests on oxides, the gap in r²SCAN with a U missed measured ones by 0.5 eV on average, and was about as often too wide as too narrow."], "caution": "Some of these results are doubtful; see the notes after them.", "structure": {"cell": {"a": 5.72, "c": 8.679}, "sites": [["Co", "4a", 0, 0.2435, 0], ["Mn", "4b", 0.5, 0.2416, 0], ["Al", "4c", 0.2589, 0.2589, 0.375], ["O", "8d", 0.0003, 0.2617, 0.7425], ["O", "8d", 0.2618, 0.4867, 0.0047]], "relaxed_in": "r²SCAN+U (U = 2.3 eV on Co and 1.7 eV on Mn)", "starting_structure": "a calculated one from the Open Quantum Materials Database"}, "values": {"magnetic_order": "antiferromagnetic", "kind_of_order_is_decided_in_this_method": true, "net_moment_μB_per_formula_unit": 0.0, "site_moments_μB": {"Co": [2.58, -2.58], "Mn": [3.36, -3.36], "O1": [0.06, -0.06, 0.01, -0.01], "O2": [0.09, -0.09]}, "list_of_orders": [{"order": "the ground state's order (spins opposed in half of the Co–Mn pairs at 2.86 Å, half of the Co–Co pairs at 2.93 Å and half of the Mn–Mn pairs at 3.02 Å)", "energy_meV_per_magnetic_atom": -4.6}, {"order": "spins opposed in all of the Co–Mn pairs at 2.86 Å, all of the Co–Co pairs at 2.93 Å and all of the Mn–Mn pairs at 3.02 Å", "energy_meV_per_magnetic_atom": -3.2}, {"order": "spins opposed in half of the Co–Mn pairs at 2.86 Å, none of the Co–Co pairs at 2.93 Å and all of the Mn–Mn pairs at 3.02 Å", "energy_meV_per_magnetic_atom": -2.9}, {"order": "parallel spins", "energy_meV_per_magnetic_atom": 0}, {"order": "Co opposed to Mn (spins opposed in all of the Co–Mn pairs at 2.86 Å, none of the Co–Co pairs at 2.93 Å and none of the Mn–Mn pairs at 3.02 Å)", "energy_meV_per_magnetic_atom": 2.1}]}, "ground_state": {"method": "r²SCAN+U", "program": "dft", "energy_above_hull_meV_per_atom": 83}, "notes_on_the_results": {"notes": ["By their coarse meshes of k-points, the list's energies can be several meV off.", "Spins are opposed in half of the Co–Mn pairs at 2.86 Å and in half of the Co–Co pairs at 2.93 Å. The spins form (110) layers 2.0 Å apart, two up and two down.", "This is the lowest state found from 37 collinear starts. The list's distances and energies, per Co or Mn atom, are from rougher runs with fewer k-points, on the structure relaxed from parallel spins. With the two compared states relaxed and with the full k-points, this state lies 5.1 meV per Co or Mn atom below parallel spins. In rougher runs, whose k-points may differ, another magnetic order lies only 1.5 meV per Co or Mn atom above the one that is given, and has a gap in r²SCAN+U that is about 0.4 eV narrower. The list leaves out further states, from −1.8 up.", "The electrons with a U may settle in several states, and this is the lowest that a search found in this cell."]}}